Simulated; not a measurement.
{"molecule": "AlCl2(OPh)", "what": "The cross section and rate for the ionisation of dichloro(phenoxo)aluminium by electrons, with its polarisability, in the gas", "formula": "C6H5AlCl2O", "ligands": {"OPh": "phenoxo"}, "about": "Each species is calculated as one molecule in vacuum, in its lowest form found. Molecules are chosen to fill series, and some have never been made.", "series": ["The ions of MCl2(OPh), in the gas", "The ions of AlCl2X, in the gas"], "method": {"structure": "The lowest form found of the neutral, a singlet, from starts that the learned potential OrbMol-v2 proposed. It was relaxed in ωB97X-D3(BJ), in PySCF.", "cross_section": "The binary-encounter-Bethe (BEB) model of Kim and Rudd (Phys. Rev. A 50, 3954), a formula with no fitted constant, on the binding and kinetic energies of Hartree–Fock orbitals from PySCF 2.15.1. Those are in def2-TZVP. The level with the largest share (98%) of the orbital that ωB97X-D3(BJ)'s ion lacks is moved to ωB97M-V's vertical ionisation energy, as is any that lies above that, and the others keep Hartree–Fock's energies, which are often too deep. The rates depend strongly on those levels, so they're rougher than the peak. It's the total over all the ions that a collision gives, but leaves out excitation followed by autoionisation. Orbitals of like energies are listed together. Atoms beyond Ne have that basis uncontracted, and SBKJC core potentials, after Huo and Kim (Chem. Phys. Lett. 319, 576). Ionisation from those cores is left out.", "on_G₀W₀'s_levels": "The same sum, on ωB97X-D3(BJ)'s orbitals in that basis, with their binding energies from PySCF's G₀W₀ (density-fitted, by analytic continuation), and with no level moved. Each estimates a band of the photoelectron spectrum, without spin–orbit coupling, though beyond about 20 eV a real band often breaks up into satellites. Levels that DFT puts deeper than 40 eV only keep DFT's energies, and are marked so. A level's make-up is Löwdin's, in the free atoms' orbitals.", "dipole_and_polarisability": "ωB97M-V without its VV10 term, in PySCF, with all electrons in x2c-TZVPPall and diffuse functions. The polarisability is the electronic part alone, from the dipole in small static fields."}, "checks_against_measurements": ["On 13 measured peak cross sections of main-group molecules (etchants, CO2 and halides of Si, Ga, Ge and Sn), BEB on Hartree–Fock's levels is off by a mean of 1.54 Å² (20.6%), and it misses the limits that were set beforehand (20% in values, 50% in their differences, and 85% of those with the right sign). Its mean signed error is -9.8%, and its largest is 3.71 Å². Its differences between related molecules are 38% off, and 10 of the 11 that are clearly not zero have the right sign. On those 13, BEB on G₀W₀'s levels is off by 22.7%, and misses the limits too. On 7 more (alcohols, oxides of nitrogen and C2H2), which are too few to judge, the two are off by 12.5% and 20.6%, or 16.1% and 19.5% with a rough value for SiMe4.", "The rates, and the cross sections away from the peak, aren't checked.", "On 240 measured photoelectron bands up to 20 eV, of 50 small closed-shell molecules with no metal (matched in order), G₀W₀ is off by a mean of 0.24 eV (1.6%) and at most 1.0 eV, which passes the limit of 3% that was set beforehand. On 58 measured first bands of closed shells, many with heavy atoms, G₀W₀ is off by a mean of 0.15 eV (1.3%) and at most 0.5 eV, which passes the limit of 3% that was set beforehand. Radicals' aren't checked.", "On 16 measured polarisabilities (of hydrides, halides, three metallocenes and OsO4), ωB97M-V is off by a mean of 0.31 Å³ (3.6%), which passes the limit of 6% that was set beforehand, as do its trends. It had no case like this one, so this counts as unchecked."], "vertical_ionisation_energy_eV": {"ωB97M-V": 8.65, "PBE0-D3(BJ)": 8.58, "r²SCAN-D4": 8.51, "B2GP-PLYP-D3(BJ)": 8.72, "CCSD(T)": 8.8}, "Hartree–Fock_orbitals_[binding_eV,kinetic_eV,electrons]": [[8.8, 33.3, 2, "moved to the ionisation energy"], [9.4, 28.0, 2], [12.6, 30.0, 2], [13.0, 23.0, 2], [13.1, 34.4, 2], [13.3, 29.4, 4], [13.5, 22.8, 2], [14.2, 36.8, 2], [14.3, 32.5, 2], [14.9, 39.5, 2], [15.9, 24.5, 2], [16.1, 32.0, 2], [16.3, 44.9, 2], [16.7, 34.1, 2], [17.8, 41.7, 2], [18.4, 34.6, 2], [19.9, 38.1, 2], [22.5, 44.1, 2], [22.9, 39.4, 2], [27.6, 44.2, 4], [29.8, 14.3, 4], [31.2, 40.9, 2], [37.5, 69.7, 2], [306.1, 435.9, 12], [559.9, 794.3, 2]], "BEB_cross_section_Å²": {"10 eV": 0.353, "12 eV": 1.06, "15 eV": 2.86, "20 eV": 7.43, "30 eV": 14.2, "50 eV": 20.1, "70 eV": 21.4, "100 eV": 20.9, "200 eV": 16.6, "500 eV": 9.74, "1000 eV": 5.9}, "its_peak": {"eV": 75, "Å²": 21.5}, "BEB_rate_coefficient_for_Maxwellian_electrons_m³_per_s": {"kT = 2 eV": {"value": 5.9e-16, "with_the_methods'_highest_and_lowest_ionisation_energies": [5.6e-16, 6.2e-16]}, "kT = 3 eV": {"value": 4.4e-15, "with_the_methods'_highest_and_lowest_ionisation_energies": [4.2e-15, 4.5e-15]}, "kT = 5 eV": {"value": 2.8e-14, "with_the_methods'_highest_and_lowest_ionisation_energies": [2.7e-14, 2.8e-14]}, "kT = 10 eV": {"value": 1.4e-13, "with_the_methods'_highest_and_lowest_ionisation_energies": [1.4e-13, 1.5e-13]}}, "on_G₀W₀'s_levels": {"G₀W₀_levels_[binding_eV,kinetic_eV,electrons,make-up]": [[8.7, 37.3, 2, "81% C 2p"], [9.4, 30.0, 2, "98% C 2p"], [11.6, 44.2, 2, "35% Cl 3p, 30% O 2p"], [12.3, 30.4, 4, "59% Cl 3p, 22% C 2p"], [12.5, 23.1, 2, "98% Cl 3p"], [12.7, 27.6, 4, "56% Cl 3p, 26% C 2p"], [13.0, 38.9, 4, "46% C 2p"], [13.9, 27.1, 2, "75% Cl 3p"], [14.5, 37.5, 2, "41% C 2p, 38% O 2p"], [14.7, 32.5, 2, "67% C 2p, 24% H 1s"], [14.8, 29.8, 2, "44% Cl 3p, 24% C 2p"], [15.3, 32.2, 2, "47% C 2p, 24% H 1s"], [15.8, 41.3, 2, "74% C 2p"], [16.7, 35.9, 2, "44% C 2p, 25% H 1s"], [18.0, 36.8, 2, "46% C 2p, 24% O 2p"], [19.8, 45.0, 2, "40% C 2p, 25% C 2s"], [20.1, 40.3, 2, "49% C 2p, 27% C 2s"], [23.5, 45.2, 4, "55% C 2s, 28% C 2p"], [25.4, 14.6, 4, "84% Cl 3s"], [26.4, 41.5, 2, "65% C 2s, 21% C 2p"], [31.6, 69.9, 2, "63% O 2s"], [280.1, 435.4, 12, "99% C 1s", "DFT's"], [523.5, 793.8, 2, "100% O 1s", "DFT's"]], "BEB_cross_section_Å²": {"10 eV": 0.303, "12 eV": 0.994, "15 eV": 3.52, "20 eV": 8.95, "30 eV": 16.7, "50 eV": 23.0, "70 eV": 24.2, "100 eV": 23.5, "200 eV": 18.5, "500 eV": 10.8, "1000 eV": 6.5}, "its_peak": {"eV": 72, "Å²": 24.2}, "BEB_rate_coefficient_for_Maxwellian_electrons_m³_per_s": {"kT = 2 eV": 6.4e-16, "kT = 3 eV": 5e-15, "kT = 5 eV": 3.2e-14, "kT = 10 eV": 1.7e-13}, "agreement": "Its first level, at 8.75 eV, is 1% above ωB97M-V's vertical ionisation energy. Its peak is 13% above that on Hartree–Fock's levels, and its rate at kT = 3 eV is 15% above theirs."}, "in_ωB97M-V": {"dipole_moment_D": 1.06, "mean_polarisability_Å³": 18.3}, "atoms_in_ωB97X-D3(BJ)_Å": "Al 0.000 0.000 0.000; Cl 1.728 -1.116 -0.207; Cl -0.425 0.886 1.827; C -3.051 1.335 -0.882; C -4.242 1.876 -1.369; C -4.561 1.786 -2.725; C -3.676 1.147 -3.597; C -2.483 0.603 -3.122; C -2.171 0.698 -1.762; O -0.996 0.152 -1.332; H -2.801 1.405 0.180; H -4.927 2.373 -0.677; H -5.495 2.211 -3.101; H -3.916 1.070 -4.661; H -1.780 0.101 -3.791", "run_times": ["ωB97X-D3(BJ) relaxations of a neutral species, with its vibrations, and its single points in four functionals and with spin–orbit coupling, and its ions at that structure, its Hartree–Fock orbitals and its dipole in small fields, in PySCF (15 atoms): 536 s on 8 vCPUs (AMD EPYC).", "ωB97X-D3(BJ) single points of a neutral and its cation, with the neutral's Hartree–Fock orbitals and G0W0 levels, in PySCF (15 atoms): 238 s on 8 vCPUs (AMD EPYC)."]}